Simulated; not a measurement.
{"formula": "C10H18CuN4O14P4", "space_group": "P-1", "property": "electric field gradients and quadrupole couplings", "method": {"name": "r²SCAN+rVV10", "program": "dft", "known_error": "In our tests on 74 crystals, none a known magnet or with a U, 83 quadrupole couplings lay typically 10% from the measured ones, but small ones can be far off, and in four salts with nearly degenerate d orbitals Fe's Mössbauer splittings were mostly 1.6 to 3 times too large."}, "notes": ["The gradients are for atoms at rest. Vzz is the tensor's principal value of largest size. A coupling is the size of eQVzz/h, for the isotope's tabulated quadrupole moment Q (Stone, IAEA, INDC(NDS)-0833, 2021). A site's number counts its element's sites in the structure's order.", "The gradients are those of the magnetic state, whose order, uneven filling of the orbitals or slight distortion can give a site a gradient or an asymmetry that the structure's symmetry forbids. Where it makes a site's atoms differ, the largest is given. An NQR line leaves out the hyperfine field of that order, which would split it.", "Our tests had no ²H, and no ¹⁴N in a molecule. Where water or a CH₃, NH₃ or NH₄ group turns, a measured coupling is an average, and can be far smaller.", "The remaining notes are on the crystal's structure and ground state.", "r²SCAN binds monovalent Cu in oxides too weakly against divalent Cu and the metal, by about 0.1 eV for each Cu atom in our test against measurement. So it makes Cu₂O unstable against CuO and Cu, though the real one is stable.", "Without a U, the gap in r²SCAN+rVV10 of a compound with moments on an open d shell can be several times too narrow.", "r²SCAN+rVV10 can choose the wrong magnetic order, or give one to a crystal that really has none."], "caution": "Some of these results are doubtful; see the notes after them.", "values": {"sites": {"N1": {"Vzz_1e21_V_per_m2": 3.03, "asymmetry": 0.86, "isotope": "14N", "quadrupole_coupling_size_MHz": 1.5, "highest_NQR_line_MHz": 1.45}, "N2": {"Vzz_1e21_V_per_m2": -4.28, "asymmetry": 0.03, "isotope": "14N", "quadrupole_coupling_size_MHz": 2.12, "highest_NQR_line_MHz": 1.6}, "H1": {"Vzz_1e21_V_per_m2": 2.5, "asymmetry": 0.14, "isotope": "2H", "quadrupole_coupling_size_MHz": 0.173, "highest_NQR_line_MHz": 0.136}, "H2": {"Vzz_1e21_V_per_m2": 2.83, "asymmetry": 0.11, "isotope": "2H", "quadrupole_coupling_size_MHz": 0.195, "highest_NQR_line_MHz": 0.152}, "H3": {"Vzz_1e21_V_per_m2": 2.63, "asymmetry": 0.1, "isotope": "2H", "quadrupole_coupling_size_MHz": 0.181, "highest_NQR_line_MHz": 0.14}, "H4": {"Vzz_1e21_V_per_m2": 3.01, "asymmetry": 0.1, "isotope": "2H", "quadrupole_coupling_size_MHz": 0.208, "highest_NQR_line_MHz": 0.161}, "H5": {"Vzz_1e21_V_per_m2": 2.62, "asymmetry": 0.08, "isotope": "2H", "quadrupole_coupling_size_MHz": 0.181, "highest_NQR_line_MHz": 0.14}, "H6": {"Vzz_1e21_V_per_m2": 2.85, "asymmetry": 0.09, "isotope": "2H", "quadrupole_coupling_size_MHz": 0.197, "highest_NQR_line_MHz": 0.152}, "H7": {"Vzz_1e21_V_per_m2": 2.21, "asymmetry": 0.14, "isotope": "2H", "quadrupole_coupling_size_MHz": 0.153, "highest_NQR_line_MHz": 0.12}, "H8": {"Vzz_1e21_V_per_m2": 2.99, "asymmetry": 0.2, "isotope": "2H", "quadrupole_coupling_size_MHz": 0.207, "highest_NQR_line_MHz": 0.166}, "H9": {"Vzz_1e21_V_per_m2": 2.44, "asymmetry": 0.14, "isotope": "2H", "quadrupole_coupling_size_MHz": 0.169, "highest_NQR_line_MHz": 0.133}, "Cu": {"Vzz_1e21_V_per_m2": -8.23, "asymmetry": 0.05, "Vzz_axis": "at 85° to its shortest bond (to O)", "isotope": "63Cu", "quadrupole_coupling_size_MHz": 43.8, "highest_NQR_line_MHz": 21.9}, "C1": {"Vzz_1e21_V_per_m2": -2.14, "asymmetry": 0.06}, "C2": {"Vzz_1e21_V_per_m2": -2.56, "asymmetry": 0.32}, "C3": {"Vzz_1e21_V_per_m2": -2.7, "asymmetry": 0.5}, "C4": {"Vzz_1e21_V_per_m2": 3.75, "asymmetry": 0.49}, "C5": {"Vzz_1e21_V_per_m2": 2.87, "asymmetry": 0.35}, "P1": {"Vzz_1e21_V_per_m2": 3.1, "asymmetry": 0.06}, "P2": {"Vzz_1e21_V_per_m2": 3.63, "asymmetry": 0.68}, "O1": {"Vzz_1e21_V_per_m2": 8.33, "asymmetry": 0.54, "isotope": "17O", "quadrupole_coupling_size_MHz": 5.16, "highest_NQR_line_MHz": 1.47}, "O2": {"Vzz_1e21_V_per_m2": 8.86, "asymmetry": 0.59, "isotope": "17O", "quadrupole_coupling_size_MHz": 5.48, "highest_NQR_line_MHz": 1.55}, "O3": {"Vzz_1e21_V_per_m2": 17.2, "asymmetry": 0.93, "isotope": "17O", "quadrupole_coupling_size_MHz": 10.6, "highest_NQR_line_MHz": 2.84}, "O4": {"Vzz_1e21_V_per_m2": 11.6, "asymmetry": 0.59, "isotope": "17O", "quadrupole_coupling_size_MHz": 7.15, "highest_NQR_line_MHz": 2.02}, "O5": {"Vzz_1e21_V_per_m2": 11.3, "asymmetry": 0.76, "isotope": "17O", "quadrupole_coupling_size_MHz": 7.01, "highest_NQR_line_MHz": 1.93}, "O6": {"Vzz_1e21_V_per_m2": 7.61, "asymmetry": 0.22, "isotope": "17O", "quadrupole_coupling_size_MHz": 4.71, "highest_NQR_line_MHz": 1.4}, "O7": {"Vzz_1e21_V_per_m2": 7.86, "asymmetry": 0.44, "isotope": "17O", "quadrupole_coupling_size_MHz": 4.87, "highest_NQR_line_MHz": 1.41}}}, "structure": {"cell": {"a": 5.929, "b": 8.4, "c": 9.969, "alpha": 81.32, "beta": 79.11, "gamma": 82.5}, "sites": [["N", "2i", 0.0936, 0.628, 0.275], ["N", "2i", 0.227, 0.3791, 0.3236], ["H", "2i", 0.0059, 0.7308, 0.2295], ["H", "2i", 0.0499, 0.4489, 0.1517], ["H", "2i", 0.1923, 0.1751, 0.2398], ["H", "2i", 0.1981, 0.7252, 0.4376], ["H", "2i", 0.2406, 0.1398, 0.4132], ["H", "2i", 0.3644, 0.4018, 0.5029], ["H", "2i", 0.3957, 0.4438, 0.9213], ["H", "2i", 0.3931, 0.8441, 0.5473], ["H", "2i", 0.4662, 0.8398, 0.0952], ["Cu", "1a", 0, 0, 0], ["C", "2i", 0.1147, 0.4815, 0.2365], ["C", "2i", 0.1949, 0.6201, 0.3889], ["C", "2i", 0.2798, 0.4632, 0.4201], ["C", "2i", 0.2905, 0.2077, 0.3117], ["C", "2i", 0.4483, 0.8333, 0.7361], ["P", "2i", 0.3395, 0.7133, 0.9], ["P", "2i", 0.3998, 0.0526, 0.7498], ["O", "2i", 0.0954, 0.7838, 0.9524], ["O", "2i", 0.1542, 0.0954, 0.8254], ["O", "2i", 0.3143, 0.8034, 0.6405], ["O", "2i", 0.3274, 0.5411, 0.862], ["O", "2i", 0.4194, 0.9262, 0.1586], ["O", "2i", 0.4436, 0.1413, 0.6076], ["O", "2i", 0.4888, 0.2924, 0.0036]], "relaxed_in": "r²SCAN+rVV10", "starting_structure": "a measured one from the Crystallography Open Database"}, "ground_state": {"method": "r²SCAN+rVV10", "program": "dft", "energy_above_hull_meV_per_atom": 211, "magnetic_order": "ferromagnetic", "kind_of_order_is_decided_in_this_method": false}, "notes_on_the_results": {"notes": ["By Löwdin's projections, Cu's d orbitals hold 9.25 electrons, and dxy + dx²−y² − (dxz + dyz)/2 − dz² is −0.62, with z along the axis of Vzz. These counts move charge from anions to cations, so they compare only between sites with like neighbours, and to about 0.03 electron. A positive imbalance makes Vzz more positive, but uneven p orbitals, which aren't counted, often outweigh it.", "Where the asymmetry is near 1, Vzz's sign and axis say little.", "The remaining notes are on the crystal's structure and ground state.", "The magnetic order is undecided, since the lowest states are too close to rank with confidence."]}, "run_times": {"this_property": ["r²SCAN+rVV10 single point with electric field gradients (51 atoms, 96 k-points, spin-polarised): 1.9 min on 16 vCPUs (Intel Xeon).", "r²SCAN+rVV10 single point (51 atoms, 96 k-points, spin-polarised): 3.3 min on 16 vCPUs (Intel Xeon).", "Together these used 83 vCPU-minutes."]}}